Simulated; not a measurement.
{"formula": "Sr3V2S8", "space_group": "R-3m", "property": "orbital make-up of the electronic states", "method": {"name": "r²SCAN, with Löwdin's projections of the states", "program": "our DFT code", "known_error": "In our tests on 61 crystals, our DFT code and VASP agreed within 0.05 eV on a centre and 1 point on a share nine times in ten, but another choice of orbitals often changes a share by 10 to 60% of itself, and typically moves a centre by 0.1 eV, or by 0.3 for an early metal's d and 0.7 for a metal's p."}, "notes": ["Our DFT code projects the states on free atoms' orbitals, made orthogonal by Löwdin's method, and our own script averages over energy, so counts and shares are approximate.", "A shell's centre is the mean energy of the middle 80% of its filled states, over all its element's atoms, and its marks are the means around their 10% and 90% points. Its count includes its share of the bonds, so a formally empty shell has one too.", "Energies are from the valence-band top, and states are counted down to −17 eV. A shell may have gaps between its marks, so its centre is a mean and needn't be a level. Weight in a distant band can pull a mark far out, and the centre too.", "The shares of the highest filled and the lowest empty state are means over any states that are degenerate with them. Those within 0.3 eV can differ, since a flatter band nearby can outweigh that state.", "The rest of the states lies in shells that aren't named, such as most elements' outer s, or in no orbital, as between the atoms. Most metals' empty p shells aren't projected on, so their neighbours' counts and shares take in part of that weight.", "The empty d shell of Sr is projected on for the shares, and not for the counts.", "The d shell of Sr is wide enough to take in part of the neighbours' states, so its weight in the filled states can be too high.", "The remaining notes are on the crystal's structure and ground state.", "The gap in r²SCAN is typically 20 to 30% too narrow, by our tests."], "structure": {"cell": {"a": 6.613, "c": 25.103}, "sites": [["Sr", "3a", 0, 0, 0], ["Sr", "6c", 0, 0, 0.2068], ["V", "6c", 0, 0, 0.4062], ["S", "6c", 0, 0, 0.3218], ["S", "18h", 0.1597, 0.8403, 0.1039]], "relaxed_in": "r²SCAN", "starting_structure": "a calculated one from the Open Quantum Materials Database"}, "values": {"filled_shells": {"V 3d": {"electrons_per_atom": 3.7, "centre_eV": -2.77, "lower_mark_eV": null, "upper_mark_eV": -1.6}, "S 3p": {"electrons_per_atom": 4.8, "centre_eV": -2.31, "lower_mark_eV": -3.8, "upper_mark_eV": -0.7}}, "shares_within_0.3_eV_of_the_valence_band_top_percent": {"S 3p": 96, "Sr 4d": 2, "V 3d": 1, "the rest": 1}, "shares_within_0.3_eV_of_the_conduction_band_bottom_percent": {"V 3d": 70, "S 3p": 19, "Sr 4d": 4, "the rest": 7}, "shares_of_the_highest_filled_state_percent": {"S 3p": 99, "the rest": 1}, "shares_of_the_lowest_empty_state_percent": {"V 3d": 71, "S 3p": 14, "Sr 4d": 7, "the rest": 8}}, "ground_state": {"method": "r²SCAN", "program": "our DFT code", "energy_above_hull_meV_per_atom": 51, "magnetic_order": "none"}, "notes_on_the_results": {"notes": ["Part of V 3d lies far down, among the s bands, which pull its lower mark down to −6.1 eV, so that isn't given as a value."]}, "run_times": {"this_property": ["Our DFT code, r²SCAN single point with density of states, 2 runs (13 atoms, 5×5×5 k-mesh, 10×10×10 k-mesh for the density of states): 18 to 21 s each on 16 vCPUs (AMD EPYC).", "Of these, the runs added for the analysis of the shells (methods run: r²SCAN) used 4.8 vCPU-minutes.", "Of these, the runs added for the analysis of the band edges (methods run: r²SCAN) used 5.6 vCPU-minutes.", "A calculation may also rest on runs that weren't added for it."]}}